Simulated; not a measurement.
{"formula": "CoSb2O6", "space_group": "P4_2/mnm", "property": "relaxed structure and ground state", "method": {"name": "r²SCAN0", "program": "dft", "in_general": "The crystal is relaxed with density functional theory in a plane-wave PAW code, using r²SCAN0, a hybrid of r²SCAN with a quarter of exact exchange, with spin. DFT starts from a learned potential's guess (PET-MAD or PET-OMat) where that lies near the starting structure, and from the starting structure too where the guess goes far. A few collinear magnetic orders are tried wherever a moment survives, and the relaxation keeps the starting symmetry unless such an order lowers it. All this is at 0 K, for perfectly ordered crystals, without zero-point energy, spin–orbit coupling, a Hubbard U or long-range dispersion forces. Here r²SCAN relaxes each crystal first and searches its magnetic orders. r²SCAN0 then relaxes it again on a coarser k-mesh, and its energy is corrected to the usual mesh by the change that r²SCAN shows between the two. In HSE06, where we tested it, that leaves an error of about 2 meV per atom in an insulator, and up to 20 in a metal. Where both functionals give a crystal no moments and a gap of over 0.15 eV, and r²SCAN shows that the coarser mesh displaces its structure, that is corrected in the same way.", "caveats": ["The hcp Co that was compared keeps the crystal's symmetry. In our tests in HSE06, a state of its d orbitals with lower symmetry lay up to 0.11 eV per atom below that, though still above fcc Co."]}, "notes": ["The hcp Co that was compared keeps the crystal's symmetry. In our tests in HSE06, a state of its d orbitals with lower symmetry lay up to 0.11 eV per atom below that, though still above fcc Co."], "caution": "Some of these results are doubtful; see the notes after them.", "structure": {"cell": {"a": 4.634, "c": 9.231}, "sites": [["Co", "2a", 0, 0, 0], ["Sb", "4e", 0, 0, 0.3322], ["O", "4f", 0.3116, 0.3116, 0], ["O", "8j", 0.3001, 0.3001, 0.3255]], "relaxed_in": "r²SCAN0", "starting_structure": "a measured one from the Crystallography Open Database", "before_relaxation": {"space_group": "P4_2/mnm", "cell": {"a": 4.65, "c": 9.276}, "sites": [["Co", "2a", 0, 0, 0], ["Sb", "4e", 0, 0, 0.3358], ["O", "4f", 0.3082, 0.3082, 0], ["O", "8j", 0.3026, 0.3026, 0.3264]]}}, "values": {"volume_Å3_per_atom": 11.01, "density_g_per_cm3": 6.68, "formation_energy_eV_per_atom": -1.687, "band_gap_eV": 3.42, "least_direct_gap_eV": 3.42, "magnetic_order": "antiferromagnetic", "net_spin_moment_μB_per_formula_unit": 0.0, "largest_atomic_spin_moment_μB": 2.66}, "measured": ["Measured at an unlisted temperature: a = 4.650 Å and c = 9.276 Å (Reimers et al., Journal of Solid State Chemistry 83, 20, 1989; COD 1530639). The relaxed volume is 1.2% smaller. In the measured cell, the relaxed fractional coordinates put every atom within 0.04 Å of its measured place."], "notes_on_the_results": {"notes": ["Relaxed CoSb₂O₆: space group P4_2/mnm, 18 atoms in the primitive cell, 11.01 Å³ per atom, 6.68 g/cm³", "Neighbours: Co has 6 O (2 at 2.04 and 4 at 2.08 Å) [CoO₆ octahedron, angles 78 to 102°]. Sb has 6 O (2 at 1.96, 2 at 1.97 and 2 at 1.98 Å) [SbO₆ octahedron, angles 77 to 99°]. O1 has 2 Sb at 1.98 Å and 1 Co at 2.04 Å. O2 has 2 Sb at 1.96 and 1.97 Å and 1 Co at 2.08 Å. The shortest Co–Sb distance is 3.07 Å and Sb–Sb 3.10 Å.", "Formation energy: −1.687 eV per atom, from hcp Co (space group P6_3/mmc, antiferromagnetic in the lowest state that our search found in r²SCAN0, unlike the real metal), rhombohedral Sb (space group R-3m) and O₂ molecules.", "Magnetism: antiferromagnetic, with no net moment. Spins are opposed in half of the Co–Co pairs at 4.63 Å and in half at 5.66 Å. The spins form (100) layers 2.3 Å apart, two up and two down. The moments within atomic spheres, whose radii are about 0.4 of each atom's shortest bond and so grow with it, are Co ±2.66 μB. r²SCAN searched the magnetic orders from six collinear starts, and its best with opposed spins was then relaxed in r²SCAN0, as were parallel spins. In r²SCAN0 it lies 2.2 meV per Co below them. In r²SCAN itself, the best order with opposed spins lies 6.3 meV per Co below parallel spins.", "r²SCAN had relaxed the crystal to 11.26 Å³ per atom.", "The first relaxation, in r²SCAN, ended with no gap, so r²SCAN0 was also started from the starting structure. That start ended within 4 meV per atom of the first, which is too near to rank them on these k-meshes. The first one's result is given.", "Band gap (r²SCAN0): 3.42 eV, direct. That is in the zone of the magnetic cell, which is twice as large as the crystal's primitive cell and folds its bands. On this structure r²SCAN's gap is 0.47 eV, and direct."]}, "run_times": {"this_calculation": ["r²SCAN single point, 17 runs: from 9 s (18 atoms, 100 k-points, light settings) to 1.8 min (36 atoms, 64 k-points, spin-polarised, light settings) on 4 vCPUs, summing to 6.5 min.", "r²SCAN single point, 13 runs (spin-polarised): from 15 s (36 atoms, 50 k-points, light settings) to 46 s (36 atoms, 90 k-points) on 16 vCPUs, summing to 6.2 min.", "r²SCAN relaxation (18 atoms, 192 k-points, spin-polarised, 5 steps): 62 s on 4 vCPUs (Intel Xeon Platinum 8175M).", "r²SCAN+U single point, 12 runs: from 8 s (18 atoms, 54 k-points, spin-polarised, light settings) to 44 s (18 atoms, 192 k-points, spin-polarised) on 4 vCPUs, summing to 5.0 min.", "r²SCAN+U single point, 4 runs (36 atoms, spin-polarised): from 15 s (32 k-points, light settings) to 83 s (96 k-points) on 16 vCPUs (Intel Xeon), summing to 2.3 min.", "r²SCAN+U search for the lowest filling of the orbitals, 2 runs (spin-polarised, light settings): 35 s (36 atoms, 8 k-points) and 40 s (18 atoms, 16 k-points) on 4 vCPUs.", "r²SCAN0 single point, 2 runs (36 atoms, 32 k-points, spin-polarised): 61 s to 4.1 min each on 32 vCPUs (AMD EPYC).", "r²SCAN0 single point, 3 runs (spin-polarised): from 35 s (18 atoms, 64 k-points) to 3.0 min (36 atoms, 45 k-points) on 16 vCPUs, summing to 4.2 min.", "PBEsol+U single point, 8 runs (spin-polarised): from 6 s (18 atoms, 18 k-points) to 36 s (36 atoms, 8 k-points) on 4 vCPUs, summing to 2.1 min.", "PBEsol+U search for the lowest filling of the orbitals, 4 runs (spin-polarised, light settings): from 14 s (18 atoms, 18 k-points) to 1.9 min (36 atoms, 8 k-points) on 4 vCPUs, summing to 3.5 min.", "r²SCAN0 single point, 2 runs (36 atoms, 32 k-points, spin-polarised): 5.7 to 11 min each on 32 vCPUs.", "r²SCAN0 single point, 2 runs (18 atoms, 64 k-points, spin-polarised): 2.6 to 3.2 min each on 16 vCPUs (Intel Xeon).", "r²SCAN0 relaxation, 2 runs (36 atoms, 32 k-points, spin-polarised): 4.0 min (5 steps) and 5.1 min (6 steps) on 32 vCPUs (AMD EPYC).", "r²SCAN0 relaxation, 2 runs (18 atoms, 64 k-points, spin-polarised): 3.5 min (5 steps) and 3.8 min (6 steps) on 16 vCPUs (Intel Xeon).", "r²SCAN single point with band energies, 2 runs (36 atoms, 90 k-points, spin-polarised): 37 s (bands at 4 k-points) and 88 s (bands at 61 k-points) on 16 vCPUs (Intel Xeon).", "Together these used 25 vCPU-hours."]}}